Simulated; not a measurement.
{"series": "Core levels after adsorption of the hydrides of C, N, O and F on bare α-Al₂O₃(0001)", "what_changes": "the element", "about": "These values are gathered from the members' own records, and the series may have further members that aren't given here. A pair of members is compared in the methods that have both. The methods disagree on it if two put it in opposite orders, each by more than any stated margin, and it's otherwise too close to tell if one is within that margin. Signs are counted likewise. A percentage is null where the mean size is within the margin. Agreement between methods doesn't show that they're right.", "quantities": [{"quantity": "shift of the named atom's line from the free molecule's, in eV", "methods_and_checks": ["Plane-wave PAW DFT in VASP 6.6.1, as the difference of total energies with and without a core hole, corrected on a surface for the hole's periodic images. Each functional takes the same structure, which r²SCAN+rVV10 in our DFT code relaxed, mostly from a learned potential's proposal. Each element's binding energies are tied to one measured line, so the functionals' agreement on their size shows little, and it's their changes between members that test them. The runs have a frozen core, and on our test molecules r²SCAN's 2p shifts of Al, Si, P and S were on average 6 to 7% larger than all-electron PySCF's, by up to 0.6 eV, and some metals' were off by as large a share or more. A small shift whose initial- and final-state parts nearly cancel can be off by a larger one. A member with unlike atoms of an element gives the sort that its note names. Unless the quantity names an element, that atom can be of another element from one member to the next, as the one that binds comes first. Outside metals each face has its own zero, its vacuum level, so a change of binding energy between faces includes that of their potentials, and spectra wouldn't show it as it stands. Members can differ in their site and coverage, and their own records have the known errors."], "members": [{"member": "NH3", "note": "1s of N in NH3, bonded to 3 H, and to Al of the surface; counted from free NH3's N bonded to 3 H", "r²SCAN": 1.84, "HSE06": 1.87, "PBEsol": 1.76}, {"member": "H2O", "note": "1s of O in H2O, bonded to 2 H, and to Al of the surface; counted from free H2O's O bonded to 2 H", "r²SCAN": 1.14, "HSE06": 1.15, "PBEsol": 1.0}], "agreement": {"margin": 0.1, "all methods": {"on_each_member's_sign": {"agree": 2, "disagree": 0}, "on_each_pair's_order": {"agree": 1, "disagree": 0}}, "HSE06 against r²SCAN": {"on_each_member's_sign": {"agree": 2, "disagree": 0}, "on_each_pair's_order": {"agree": 1, "disagree": 0}, "mean_difference": 0.02, "mean_absolute_difference_as_percent_of_the_mean_size": 1.3, "mean_absolute_difference_in_changes_between_members_as_percent_of_their_mean_size": 2.9}, "PBEsol against r²SCAN": {"on_each_member's_sign": {"agree": 2, "disagree": 0}, "on_each_pair's_order": {"agree": 1, "disagree": 0}, "mean_difference": -0.11, "mean_absolute_difference_as_percent_of_the_mean_size": 7.4, "mean_absolute_difference_in_changes_between_members_as_percent_of_their_mean_size": 8.6}}}, {"quantity": "shift from the substrate's own line, of a surface atom that the species has changed, in eV", "methods_and_checks": ["Plane-wave PAW DFT in VASP 6.6.1, as the difference of total energies with and without a core hole, corrected on a surface for the hole's periodic images. Each functional takes the same structure, which r²SCAN+rVV10 in our DFT code relaxed, mostly from a learned potential's proposal. Each element's binding energies are tied to one measured line, so the functionals' agreement on their size shows little, and it's their changes between members that test them. The runs have a frozen core, and on our test molecules r²SCAN's 2p shifts of Al, Si, P and S were on average 6 to 7% larger than all-electron PySCF's, by up to 0.6 eV, and some metals' were off by as large a share or more. A small shift whose initial- and final-state parts nearly cancel can be off by a larger one. A member with unlike atoms of an element gives the sort that its note names. Unless the quantity names an element, that atom can be of another element from one member to the next, as the one that binds comes first. Outside metals each face has its own zero, its vacuum level, so a change of binding energy between faces includes that of their potentials, and spectra wouldn't show it as it stands. Members can differ in their site and coverage, and their own records have the known errors."], "members": [{"member": "NH3", "note": "2p3/2 of surface Al bonded to 3 O, and to N of the species", "r²SCAN": -0.26, "HSE06": -0.21, "PBEsol": -0.14}, {"member": "H2O", "note": "2p3/2 of surface Al bonded to 3 O, and to O of the species", "r²SCAN": 0.1, "HSE06": 0.16, "PBEsol": 0.21}], "agreement": {"margin": 0.1, "all methods": {"on_each_member's_sign": {"agree": 1, "disagree": 0, "too_close_to_tell": 1}, "on_each_pair's_order": {"agree": 1, "disagree": 0}}, "HSE06 against r²SCAN": {"on_each_member's_sign": {"agree": 1, "disagree": 0, "too_close_to_tell": 1}, "on_each_pair's_order": {"agree": 1, "disagree": 0}, "mean_difference": 0.055, "mean_absolute_difference_as_percent_of_the_mean_size": 30.6, "mean_absolute_difference_in_changes_between_members_as_percent_of_their_mean_size": 2.8}, "PBEsol against r²SCAN": {"on_each_member's_sign": {"agree": 1, "disagree": 0, "too_close_to_tell": 1}, "on_each_pair's_order": {"agree": 1, "disagree": 0}, "mean_difference": 0.115, "mean_absolute_difference_as_percent_of_the_mean_size": 63.9, "mean_absolute_difference_in_changes_between_members_as_percent_of_their_mean_size": 2.8}}}]}